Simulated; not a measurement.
{"formula": "Ba2SiO4", "space_group": "P2_1/m", "property": "lattice thermal conductivity", "of": {"temperature_K": 300}, "method": {"name": "the phonons' Boltzmann equation with three-phonon, four-phonon and isotope scattering, and wave-like tunnelling between branches, on forces from r²SCAN", "program": "The DFT code, phono3py 4.13 and FourPhonon 1.3, with our own scripts for the force constants", "known_error": "In our test of r²SCAN near 300 K on 7 crystals with such strongly damped phonons, it was typically a factor of 1.4 from the measured value, and mostly too low."}, "notes": ["The crystal is taken as perfectly ordered, and any mixing of its elements on one kind of site, as in a solid solution, would usually lower the conductivity, and greatly if their masses differ widely.", "The conductivity is a mean over directions, for the perfect lattice as it is at 0 K, whether or not that survives to this temperature.", "The force constants were fitted to the forces in 100 randomly displaced supercells, with Born charges found by perturbation theory with r²SCAN.", "The strongest bonds set the cubic forces' share, which says little of a loosely held atom.", "The carriers' medians are weighted by the heat that each mode carries, and that of the free path needn't be the product of the other two. These medians follow whichever modes still carry the heat, so more scattering can raise them.", "Branches are counted from the lowest at each wavevector.", "The phonons' mesh has 567 wavevectors, and a listed mode's share of the heat is that of all its equivalent wavevectors together. The modes nearest Γ also stand for the longer waves that the mesh misses, so their shares, and those of the lowest frequencies, depend on the mesh. The four-phonon rates are sampled at random, so the lifetime and share of a mode that is scattered mostly that way can be far off.", "Tunnelling between branches is in the conductivity, and is left out of the shares of the heat and of the medians.", "An element's sites are numbered in the order in which the structure lists them.", "Wavevectors q are in the reciprocal axes of the conventional cell.", "The remaining notes are on the crystal's structure and ground state.", "The gap in r²SCAN is typically 20 to 30% too narrow, by our tests."], "caution": "Some of these results are doubtful; see the notes after them.", "structure": {"cell": {"a": 5.804, "b": 5.738, "c": 7.736, "beta": 105.3}, "sites": [["Ba", "2e", 0.2107, 0.25, 0.0234], ["Ba", "2e", 0.2763, 0.25, 0.5464], ["Si", "2e", 0.7784, 0.25, 0.2194], ["O", "2e", 0.5723, 0.25, 0.3294], ["O", "2e", 0.6633, 0.25, 1.002], ["O", "4f", 0.0479, 0.522, 0.7272]], "relaxed_in": "r²SCAN", "starting_structure": "a calculated one from the Open Quantum Materials Database"}, "values": {"conductivity_W_per_m_K": 1.3, "conductivity_by_axis_W_per_m_K": {"a": 1.4, "b": 1.2, "c": 1.6}, "principal_conductivities_W_per_m_K": [1.1, 1.2, 1.7], "isotopically_pure_conductivity_W_per_m_K": 1.3, "conductivity_in_100_nm_grains_W_per_m_K": 1.1, "conductivity_by_axis_within_one_100_nm_grain_W_per_m_K": {"a": 1.1, "b": 1.1, "c": 1.3}, "frequency_below_which_heat_is_carried_in_100_nm_grains_cm-1": {"50%": 49, "90%": 252}, "percent_of_heat_by_the_lowest_three_branches_in_100_nm_grains": 56, "lattice_thermal_diffusivity_mm2_per_s": 0.74, "isochoric_heat_capacity_MJ_per_m3_K": 1.78, "heat_carriers": {"median_free_path_nm": 9.1, "median_speed_km_per_s": 1.9, "median_lifetime_ps": 3.8, "percent_of_heat_capacity_that_carries_half_the_heat": 1.2}, "frequency_below_which_heat_is_carried_cm-1": {"50%": 40, "90%": 233}, "percent_of_heat_by_frequency_cm-1": {"0 to 50": 59, "50 to 100": 20, "100 to 150": 7, "150 to 200": 2, "200 to 250": 4, "250 to 300": 1, "300 to 350": 0, "350 to 400": 2, "400 to 450": 0, "450 to 500": 2, "over 500": 3}, "percent_of_heat_by_branch": {"1": 24, "2": 21, "3": 19, "4": 6, "5": 5, "6": 2, "7 to 42": 24}, "modes_that_carry_the_most_heat": [{"branch": 3, "at": "q = (0, 0, 1/7)", "equivalent_wavevectors": 2, "frequency_cm-1": 26, "speed_km_per_s": 4.5, "lifetime_ps": 26, "percent_of_heat": 5.1}, {"branch": 3, "at": "q = (1/9, 0, 0)", "equivalent_wavevectors": 2, "frequency_cm-1": 25, "speed_km_per_s": 4.4, "lifetime_ps": 16, "percent_of_heat": 2.9}, {"branch": 1, "at": "q = (1/9, 0, −1/7)", "equivalent_wavevectors": 2, "frequency_cm-1": 16, "speed_km_per_s": 1.9, "lifetime_ps": 70, "percent_of_heat": 2.6}, {"branch": 2, "at": "q = (0, 1/9, 0)", "equivalent_wavevectors": 2, "frequency_cm-1": 14, "speed_km_per_s": 2.2, "lifetime_ps": 38, "percent_of_heat": 1.9}, {"branch": 3, "at": "q = (1/9, 0, −1/7)", "equivalent_wavevectors": 2, "frequency_cm-1": 40, "speed_km_per_s": 4.8, "lifetime_ps": 7.0, "percent_of_heat": 1.6}, {"branch": 3, "at": "q = (0, 1/9, 1/7)", "equivalent_wavevectors": 4, "frequency_cm-1": 36, "speed_km_per_s": 3.9, "lifetime_ps": 6.1, "percent_of_heat": 1.6}, {"branch": 3, "at": "q = (0, 1/9, 0)", "equivalent_wavevectors": 2, "frequency_cm-1": 27, "speed_km_per_s": 3.9, "lifetime_ps": 9.7, "percent_of_heat": 1.5}, {"branch": 3, "at": "q = (1/9, 1/9, 0)", "equivalent_wavevectors": 4, "frequency_cm-1": 36, "speed_km_per_s": 3.9, "lifetime_ps": 5.5, "percent_of_heat": 1.4}], "heat_capacity_weighted_anharmonic_linewidth_percent_of_frequency": 5.4, "cubic_forces_at_classical_thermal_displacements_percent_of_harmonic": 15, "four_phonon_percent_of_heat_carrying_phonons_scattering": 19, "tunnelling_percent_of_conductivity": 17}, "ground_state": {"method": "r²SCAN", "program": "dft", "energy_above_hull_meV_per_atom": 74, "magnetic_order": "none"}, "notes_on_the_results": {"notes": ["The direction of the lowest principal value lies 27° from the normal to b and c.", "The conductivity would be 25% higher without four-phonon scattering, and unchanged in the relaxation-time approximation.", "Our own correction for the longest sound waves, which phono3py's mesh samples poorly, gives 11% of the conductivity.", "The grains' walls are taken to scatter every phonon. The conductivity in grains includes 0.22 W/(m K) of tunnelling, which was calculated again with the walls' scattering added to the modes' widths. The values by axis within one grain include tunnelling.", "Tunnelling isn't calculated again for the mean values without four-phonon scattering and with one isotope of each element, but is held at 0.22 W/(m K).", "By the fitted force constants, the lowest optical mode at Γ is 49 cm⁻¹, moving the atoms mostly along b, with 88% of its kinetic energy on Ba (45% on Ba1 and 44% on Ba2) and 12% on O; and the lowest mode of the waves that double the cell, at q = (0, 1/2, 1/2), is 32 cm⁻¹, with 78% of its kinetic energy on Ba (40% on Ba1 and 38% on Ba2) and 15% on O. Under 40 cm⁻¹ the fit can be off by tens of cm⁻¹, and can hide a weak instability. A mode can be low because its atoms are heavy, so these shares needn't show which atom is held most loosely.", "At 300 K its phonons are strongly damped. Heat then also shifts their frequencies, which is left out, and can change the value by a third or more.", "A separate calculation of its harmonic spectrum, by frozen waves, found no imaginary mode at its own wavevectors.", "The remaining notes are on the crystal's structure and ground state.", "The crystal lies 74 meV per atom above another structure of this formula, one from the Materials Project in space group Pnma."]}, "run_times": {"this_property": ["Drawing of randomly displaced supercells: 2 s on 4 vCPUs (AMD EPYC).", "r²SCAN single point, 68 runs: from 8 s (42 atoms, 12 k-points) to 16 s (70 atoms, 9 k-points) on 16 vCPUs, summing to 13 min.", "r²SCAN single point, 36 runs: from 12 s (42 atoms, 6 k-points) to 21 s (70 atoms, 2 k-points) on 4 vCPUs (AMD EPYC), summing to 10 min.", "r²SCAN DFPT permittivity and Born charges with their ground state (14 atoms, 36 k-points, further k-points of its own for the field's response): 17 s on 16 vCPUs (AMD EPYC).", "phono3py and FourPhonon, phonon Boltzmann transport with three-phonon scattering and randomly sampled four-phonon processes, after a fit of force constants to given forces (14 atoms, 567 three-phonon q-points): 5.3 min on 16 vCPUs (Intel Xeon).", "Together these used 5.5 vCPU-hours."]}}